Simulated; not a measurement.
{"formula": "Y6SnSb2Te3", "space_group": "C2/m", "property": "Bader charges", "method": {"name": "r²SCAN+rVV10, with Bader's analysis of the density", "program": "our DFT code", "known_error": "In our tests on over 100 crystals, our DFT code's and VASP's mean charges of an element differed by 0.01 e in the median, and by about 0.3 e at most, in perchlorates, where our DFT code's match a calculation with all the electrons."}, "notes": ["A Bader charge is not an oxidation state: in a salt it's usually smaller, and in an alloy it also counts how the atoms share the space.", "Our own script averages the atoms' charges, and gives any maximum of the density on a bond between two like atoms of a non-metal or metalloid to those atoms.", "Electrons between the atoms, as in an electride, count as an atom's unless the density has a maximum there.", "The values leave out spin–orbit coupling."], "structure": {"cell": {"a": 19.051, "b": 4.368, "c": 8.737, "beta": 103.35}, "sites": [["Y", "4i", 0.1623, 0, 0.0879], ["Y", "4i", 0.1691, 0, 0.577], ["Y", "4i", 0.4983, 0, 0.76], ["Sn", "2a", 0, 0, 0], ["Sb", "4i", 0.3331, 0, 0.6662], ["Te", "2c", 0, 0, 0.5], ["Te", "4i", 0.3321, 0, 0.1669]], "relaxed_in": "r²SCAN+rVV10", "starting_structure": "a calculated one from the Alexandria database"}, "values": {"mean_charges_e": {"Y": 1.7, "Sn": -2.03, "Sb": -1.86, "Te": -1.48}, "mean_basin_volumes_Å3": {"Y": 17.1, "Sn": 42.0, "Sb": 41.8, "Te": 41.8}}, "ground_state": {"method": "r²SCAN+rVV10", "program": "our DFT code", "energy_above_hull_meV_per_atom": 6, "magnetic_order": "none"}, "run_times": {"this_property": ["Our DFT code, r²SCAN+rVV10 single point with Bader charges (12 atoms, 288 k-points): 21 s on 16 vCPUs (AMD EPYC)."]}}